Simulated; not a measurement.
{"material": "amorphous ZrO₂", "defect": "Rh in place of Zr", "method": "These results are calculated by density functional theory, in the hybrid HSE06 unless a key names another functional. The film is modelled by 6 periodic cells, with no surface, which were chosen from 12 for a low energy and a wide gap. First the learned potential PET-MAD-S 1.6 quenched them from the melt at about 70 K/ps, with springs to keep hot anions from pairing. r²SCAN then aged each by keeping whichever of over 100 local disturbances lowered it, and r²SCAN+rVV10 relaxed it to zero stress. Plain r²SCAN then relaxed its atoms once more. Each site is a random Zr atom of a cell. The film only relaxes about the defect, and isn't melted or annealed with it, so an impurity that was there during growth may be bonded otherwise. Our plane-wave PAW DFT code relaxed each charge at fixed volume and spin, first in r²SCAN (500 eV) from distorted starts and from the neighbouring charges' structures, and then in HSE06 (450 eV) from the best of those, at Γ. Spin–orbit coupling and zero-point motion are left out. Charged cells have Kumagai and Oba's correction, and vertical levels that of Gake et al., both in our own code, with the film's dielectric constants from perturbation theory in r²SCAN, at Γ in one to three of its cells.", "known_error": "In our tests, mostly on vacancies, H and main-group guests in oxides and nitrides, a site's thermodynamic level in HSE06 moved by 0.05 eV in VASP at the same structures (root mean square), by 0.2 in a cell four times as large, and by 0.2 with 60% more starts, which moved a mean of six sites by 0.1. Most hardly moved, and a few by 1 eV or more. Those starts moved HSE06's vertical levels by 0.4 eV, and formation energies in both HSE06 and r²SCAN by 0.2, apart from two sites in Si₃N₄. Where we compared them, HSE06's gaps of such cells lay from about 1.5 eV under measured ones (SiO₂ and AlN) to about 1 over (Nb₂O₅), so whether a level near an edge is in a real film's gap isn't settled.", "check_against_measurements": "In HSE06, eleven vertical levels in amorphous oxides were 0.9 eV from measured absorption, photoemission and detrapping energies (root mean square), which misses our bar of 0.6, though an absorption also has the attraction that these leave out. The error in a change was 1.2 eV, against 2.1 for predicting none. HSE06's thermodynamic levels in two silicate glasses failed against redox potentials in melts: under 80% of pairs were in order, and changes were worse than predicting none. A melt compensates each charge and these cells don't, and the errors follow the defect's charge, by about 1 eV for each unit.", "definitions": "A level is the Fermi level at which two relaxed charges are equal in energy, whatever barrier lies between them. A vertical level keeps the atoms of its first charge, and has no attraction between electron and hole. Each method's edges are its own highest filled and lowest empty levels of the same cell with nothing added. They can be tail states, and they and the film's own traps can lie on the miscoordinated atoms that a fast quench leaves. U is the level at which a charge gains an electron less that at which it loses one. It is given only at sites where every carrier is on or beside the defect, and the spin on the Rh changes in both steps with no bond between anions made or broken, so its mean needn't be the difference of the mean levels. A carrier counts as spread if under about half of it lies in a sphere of 15 atoms' volume. So small a cell can't hold a shallow, hydrogen-like state. A state with no unpaired electron is spin-restricted. Each method has its own state of each charge, which is the lowest that it found, except that one with a spread carrier has to be 0.7 eV lower to count, and one with a carrier trapped elsewhere 0.5 eV. Charges that weren't tried can be lower, as the film itself can trap further carriers. A bond is any contact within 0.45 Å of the covalent radii's sum that no third atom bridges at over 80°. Formation energies have the Fermi level at the method's own valence edge, and exchange atoms with fcc Rh and ω-Zr. They leave out what the glass itself gained, where undoing the defect shows a gain. If the Rh held all the change, its formal valence would be the charge plus 4. An atom's spin or share is that in its Voronoi cell.", "charges_tried": ["+1", "0", "−1", "−2", "−3"], "site": "1 of 6", "place_angstrom": [6.19, 6.28, 2.16], "bonds_of_the_Zr_that_was_there_in_r2scan": "O at 2.05, O at 2.08, O at 2.11, O at 2.15, O at 2.19, O at 2.30, O at 2.43 Å", "the_host_cells_atoms_by_number_of_bonds_in_r2scan": {"O": {"2": 1, "3": 48, "4": 23}, "Zr": {"5": 1, "6": 12, "7": 23}}, "structure_before_relaxing_made_from_the_r2scan_host": {"lattice_angstrom": [[10.781, -0.243, 0.271], [-0.239, 11.402, 0.036], [0.272, 0.034, 10.858]], "positions_angstrom": {"O1": [11.08, 0.84, 10.55], "O2": [0.97, 1.37, 7.25], "O3": [10.12, 6.13, 8.56], "O4": [5.57, 4.63, 1.1], "O5": [1.54, 9.35, 1.35], "O6": [9.0, 8.12, 9.72], "O7": [5.75, 11.24, 7.45], "O8": [2.54, 5.81, 5.42], "O9": [9.94, 6.13, 0.72], "O10": [10.01, 3.56, 1.99], "O11": [0.52, 10.02, 9.43], "O12": [8.1, 4.27, 5.64], "O13": [11.04, 8.69, 3.85], "O14": [5.45, 4.95, 3.89], "O15": [10.36, 9.97, 7.36], "O16": [4.99, 7.62, 0.93], "O17": [-0.52, 7.84, 6.15], "O18": [5.62, 1.86, 1.36], "O19": [8.41, 4.07, 10.84], "O20": [6.07, 11.73, 3.92], "O21": [2.15, 5.17, 8.2], "O22": [10.06, 2.67, 4.63], "O23": [7.68, 6.67, 6.72], "O24": [0.89, 3.88, 10.21], "O25": [4.41, 1.62, 6.08], "O26": [2.54, 5.73, 0.32], "O27": [3.29, 10.88, 4.7], "O28": [9.12, -0.2, 4.6], "O29": [1.23, 0.35, 2.14], "O30": [2.76, -0.11, 10.47], "O31": [3.28, 3.02, 0.6], "O32": [5.83, 7.79, 3.59], "O33": [5.27, 1.02, 9.83], "O34": [-0.43, 5.56, 4.37], "O35": [0.93, 6.89, 2.11], "O36": [8.14, 5.87, 2.97], "O37": [4.39, 6.22, 8.71], "O38": [1.71, 8.08, 8.19], "O39": [9.53, 9.22, 1.45], "O40": [6.79, 6.54, 9.44], "O41": [3.18, 8.34, 5.77], "O42": [7.19, 1.91, 5.92], "O43": [7.02, 2.24, 8.62], "O44": [8.09, 4.61, 8.17], "O45": [1.83, 4.36, 2.76], "O46": [7.95, 9.43, 6.35], "O47": [5.34, 3.95, 9.29], "O48": [3.11, 2.7, 8.68], "O49": [8.62, 0.52, 7.54], "O50": [9.14, 12.41, 2.06], "O51": [3.34, 8.42, 10.37], "O52": [5.46, 3.86, 6.73], "O53": [7.6, 7.27, 0.99], "O54": [1.35, 13.51, 4.16], "O55": [4.26, 8.84, 8.1], "O56": [7.71, 1.47, 0.09], "O57": [8.6, 8.17, 4.15], "O58": [2.2, 3.26, 6.22], "O59": [4.01, -0.4, 2.04], "O60": [6.9, -1.09, 1.78], "O61": [2.76, 11.06, 7.49], "O62": [4.19, 2.66, 3.62], "O63": [8.66, 10.75, 9.94], "O64": [9.89, 2.33, 8.91], "O65": [3.8, 6.16, 2.57], "O66": [6.35, 9.64, 9.93], "O67": [5.17, 6.74, 6.21], "O68": [7.3, 2.79, 3.3], "O69": [0.91, -0.24, 4.74], "O70": [3.38, 8.62, 3.16], "O71": [10.54, 3.9, 6.92], "O72": [5.75, 9.67, 5.21], "Zr73": [4.95, 2.17, 7.93], "Zr74": [7.76, 9.18, 0.33], "Zr75": [7.16, 0.15, 9.12], "Zr76": [3.02, 6.83, 7.28], "Zr77": [8.75, 6.02, 10.06], "Zr78": [9.77, 7.43, 2.54], "Zr79": [0.27, 10.77, 0.55], "Zr80": [10.62, 0.96, 3.77], "Zr81": [2.57, 9.82, 9.11], "Zr82": [2.13, -1.22, 3.24], "Zr83": [5.73, 3.05, 4.8], "Zr84": [5.13, 9.99, 3.16], "Zr85": [10.4, 0.12, 8.64], "Zr86": [6.22, 5.5, 7.68], "Zr87": [3.86, 4.08, 2.33], "Zr88": [1.07, 3.33, 8.03], "Zr89": [9.64, 2.4, 0.26], "Zr90": [5.27, 7.92, 9.79], "Zr91": [7.38, -0.11, 5.74], "Zr92": [3.96, 6.89, 4.46], "Zr93": [7.01, 7.96, 5.35], "Zr94": [8.51, 2.8, 7.26], "Zr95": [2.76, 7.63, 1.37], "Zr96": [10.51, 8.19, 8.39], "Zr97": [3.4, 4.5, 9.7], "Zr98": [1.14, 4.1, 4.72], "Zr99": [0.68, 5.1, 1.08], "Zr100": [4.07, 1.07, 11.47], "Zr101": [4.12, 10.05, 6.43], "Zr102": [8.82, 4.11, 3.72], "Zr103": [6.63, 3.13, 10.69], "Zr104": [2.4, 1.22, 5.74], "Zr105": [7.3, 1.0, 2.21], "Zr106": [9.49, 5.68, 6.56], "Zr107": [9.9, 9.42, 5.4], "Rh108": [6.19, 6.28, 2.16]}}, "gap_in_hse06_ev": 5.28, "gap_in_r2scan_ev": 4.11, "levels": [{"charges": "+1/0", "above_valence_edge_in_hse06_ev": 2.02, "below_conduction_edge_in_hse06_ev": 3.26, "above_valence_edge_in_r2scan_ev": 0.88}, {"charges": "0/−1", "above_valence_edge_in_hse06_ev": 1.6, "below_conduction_edge_in_hse06_ev": 3.68, "above_valence_edge_in_r2scan_ev": 1.12}, {"charges": "−1/−2", "above_valence_edge_in_hse06_ev": 3.56, "below_conduction_edge_in_hse06_ev": 1.72, "above_valence_edge_in_r2scan_ev": 2.88}, {"charges": "−2/−3", "above_valence_edge_in_hse06_ev": 3.64, "below_conduction_edge_in_hse06_ev": 1.64, "above_valence_edge_in_r2scan_ev": 2.78}, {"charges": "+1/−1", "above_valence_edge_in_hse06_ev": 1.81, "below_conduction_edge_in_hse06_ev": 3.47, "above_valence_edge_in_r2scan_ev": 1.0}], "vertical_levels": [{"from_charge": "+1", "to_charge": "0", "above_valence_edge_in_hse06_ev": 4.9, "below_conduction_edge_in_hse06_ev": 0.38}, {"from_charge": "0", "to_charge": "−1", "above_valence_edge_in_hse06_ev": 2.44, "below_conduction_edge_in_hse06_ev": 2.84}, {"from_charge": "−1", "to_charge": "0", "above_valence_edge_in_hse06_ev": 0.79, "below_conduction_edge_in_hse06_ev": 4.49}, {"from_charge": "−1", "to_charge": "−2", "above_valence_edge_in_hse06_ev": 5.03, "below_conduction_edge_in_hse06_ev": 0.25}, {"from_charge": "−2", "to_charge": "−1", "above_valence_edge_in_hse06_ev": 1.99, "below_conduction_edge_in_hse06_ev": 3.29}, {"from_charge": "−2", "to_charge": "−3", "above_valence_edge_in_hse06_ev": 5.49, "below_conduction_edge_in_hse06_ev": -0.21, "notes_on_hse06": ["Here it lies within the conduction band."]}, {"from_charge": "−3", "to_charge": "−2", "above_valence_edge_in_hse06_ev": 2.25, "below_conduction_edge_in_hse06_ev": 3.03}], "u_by_charge_in_hse06_ev": {"−1": 1.96, "−2": 0.09}, "states_in_hse06": [{"charge": "+1", "unpaired_electrons": 0, "carriers": "on or beside the defect", "lowest_of_the_charges_tried_at_fermi_levels": "below 1.81 eV", "formation_energy_in_r2scan_ev": 8.76, "correction_included_in_hse06_ev": 0.01, "bonds_of_the_added_Rh": "O at 1.93, O at 2.00, O at 2.01, O at 2.08, O at 2.10, O at 2.15 Å", "new_bonds_between_anions": ["O14–O36 at 1.45 Å"], "other_minima": [{"uncorrected_energy_over_this_in_hse06_ev": 0.6, "unpaired_electrons": 2}], "unpaired_electrons_tried_in_either_method": [0, 2, 4], "starts": {"HSE06": 6, "r²SCAN": 26}, "largest_force_ev_per_angstrom": 0.019, "relaxed_positions_of_atoms_that_moved_over_0.15_angstrom": {"O3": [9.98, 6.19, 8.63], "O4": [5.61, 4.76, 0.99], "O5": [1.37, 9.22, 1.36], "O9": [10.1, 6.31, 0.7], "O13": [11.27, 8.65, 3.98], "O14": [7.41, 5.94, 3.47], "O16": [4.83, 7.52, 0.78], "O18": [5.52, 2.02, 1.36], "O20": [6.02, 11.92, 4.01], "O22": [10.2, 2.73, 4.5], "O23": [7.72, 6.63, 6.54], "O32": [5.87, 8.1, 3.32], "O34": [-0.32, 5.5, 4.5], "O35": [1.11, 6.78, 2.19], "O36": [8.66, 5.94, 2.76], "O37": [4.39, 6.2, 8.48], "O40": [6.78, 6.59, 9.25], "O42": [7.41, 1.78, 5.95], "O46": [8.03, 9.28, 6.21], "O49": [8.59, 0.4, 7.63], "O52": [5.61, 3.71, 6.64], "O56": [7.68, 1.63, 0.21], "O57": [8.82, 8.18, 4.03], "O60": [6.85, -0.9, 1.8], "O62": [4.45, 3.44, 3.79], "O63": [8.59, 10.83, 10.07], "O65": [4.03, 6.09, 2.68], "O67": [5.34, 6.65, 5.79], "O71": [10.46, 3.83, 7.03], "Zr77": [8.68, 6.16, 10.22], "Zr78": [10.14, 7.64, 2.5], "Zr83": [5.84, 2.58, 4.87], "Zr86": [6.29, 5.49, 7.49], "Zr87": [3.89, 4.12, 2.08], "Zr91": [7.52, -0.24, 5.8], "Zr92": [3.9, 7.05, 4.45], "Zr93": [7.12, 7.86, 5.04], "Zr103": [6.67, 3.29, 10.7], "Rh108": [5.95, 6.56, 2.03]}}, {"charge": "0", "unpaired_electrons": 1, "carriers": "on or beside the defect", "formation_energy_in_r2scan_ev": 9.63, "bonds_of_the_added_Rh": "O at 1.93, O at 1.96, O at 2.00, O at 2.02, O at 2.06, O at 2.09 Å", "atoms_with_most_spin": [{"atom": "Rh108", "spin": 0.7}, {"atom": "O4", "spin": 0.13, "from_the_added_atom_angstrom": 2.0, "bonds": "Rh at 1.96, Zr at 2.13, Zr at 2.25 Å"}], "other_minima": [{"uncorrected_energy_over_this_in_hse06_ev": 0.94, "unpaired_electrons": 3}, {"uncorrected_energy_over_this_in_hse06_ev": 1.53, "unpaired_electrons": 1}], "unpaired_electrons_tried_in_either_method": [1, 3, 5], "starts": {"HSE06": 3, "r²SCAN": 18}, "largest_force_ev_per_angstrom": 0.027, "relaxed_positions_of_atoms_that_moved_over_0.15_angstrom": {"O3": [9.92, 6.16, 8.58], "O5": [1.34, 9.23, 1.4], "O7": [5.91, 11.0, 7.39], "O9": [10.35, 6.47, 0.3], "O10": [10.15, 3.43, 1.94], "O13": [11.26, 8.68, 4.04], "O14": [6.86, 5.34, 3.63], "O19": [8.49, 4.2, 10.85], "O22": [10.19, 2.77, 4.5], "O23": [7.65, 6.62, 6.57], "O25": [4.26, 1.19, 6.44], "O26": [2.63, 5.62, 0.47], "O32": [5.89, 7.93, 3.37], "O33": [5.18, 0.87, 9.67], "O34": [-0.3, 5.53, 4.61], "O35": [1.21, 6.84, 2.22], "O36": [9.58, 5.81, 2.51], "O44": [7.96, 4.53, 8.05], "O46": [7.96, 9.37, 6.14], "O56": [7.76, 1.64, 0.17], "O57": [8.79, 8.09, 4.05], "O61": [2.48, 10.79, 7.41], "O62": [4.57, 3.35, 3.78], "O65": [4.06, 6.06, 2.76], "O67": [5.21, 6.75, 6.03], "O68": [7.58, 2.76, 3.23], "Zr77": [8.79, 6.17, 10.3], "Zr78": [10.25, 7.71, 2.53], "Zr83": [6.29, 3.49, 4.73], "Zr87": [3.74, 4.08, 2.19], "Zr92": [3.9, 7.12, 4.53], "Zr93": [7.09, 7.89, 5.11], "Zr99": [0.54, 5.24, 1.07], "Zr101": [4.15, 10.21, 6.47], "Zr102": [9.03, 4.3, 3.62], "Zr103": [6.71, 3.26, 10.71], "Rh108": [5.95, 6.38, 2.11]}}, {"charge": "−1", "unpaired_electrons": 0, "carriers": "on or beside the defect", "lowest_of_the_charges_tried_at_fermi_levels": "above 1.81 eV and below 3.56 eV", "formation_energy_in_r2scan_ev": 10.75, "correction_included_in_hse06_ev": 0.09, "bonds_of_the_added_Rh": "O at 1.98, O at 2.02, O at 2.04, O at 2.07, O at 2.12, O at 2.18 Å", "other_minima": [{"uncorrected_energy_over_this_in_hse06_ev": 1.08, "unpaired_electrons": 2}], "unpaired_electrons_tried_in_either_method": [0, 2, 4], "starts": {"HSE06": 2, "r²SCAN": 21}, "largest_force_ev_per_angstrom": 0.03, "relaxed_positions_of_atoms_that_moved_over_0.15_angstrom": {"O3": [9.92, 6.17, 8.59], "O5": [1.33, 9.24, 1.4], "O6": [8.9, 8.22, 9.75], "O7": [5.91, 11.0, 7.4], "O9": [10.36, 6.48, 0.32], "O10": [10.14, 3.43, 1.94], "O12": [8.22, 4.16, 5.6], "O13": [11.25, 8.69, 4.03], "O14": [6.92, 5.27, 3.73], "O19": [8.49, 4.21, 10.85], "O22": [10.21, 2.77, 4.5], "O23": [7.65, 6.61, 6.56], "O25": [4.25, 1.19, 6.44], "O26": [2.61, 5.62, 0.46], "O32": [5.87, 7.96, 3.41], "O33": [5.17, 0.87, 9.66], "O34": [-0.3, 5.52, 4.61], "O35": [1.21, 6.84, 2.22], "O36": [9.58, 5.81, 2.52], "O39": [9.48, 9.37, 1.44], "O44": [7.96, 4.53, 8.07], "O46": [7.96, 9.37, 6.14], "O50": [9.24, 12.28, 2.01], "O56": [7.77, 1.67, 0.19], "O57": [8.78, 8.09, 4.04], "O61": [2.46, 10.79, 7.4], "O62": [4.57, 3.36, 3.78], "O65": [4.04, 6.07, 2.75], "O67": [5.2, 6.76, 6.04], "O68": [7.6, 2.72, 3.24], "O71": [10.47, 3.82, 7.03], "Zr77": [8.78, 6.19, 10.32], "Zr78": [10.24, 7.71, 2.51], "Zr83": [6.3, 3.51, 4.71], "Zr87": [3.78, 4.1, 2.17], "Zr92": [3.92, 7.12, 4.51], "Zr93": [7.09, 7.88, 5.11], "Zr99": [0.55, 5.24, 1.09], "Zr101": [4.14, 10.21, 6.47], "Zr102": [9.01, 4.3, 3.63], "Zr103": [6.69, 3.29, 10.74], "Rh108": [5.95, 6.4, 2.13]}}, {"charge": "−2", "unpaired_electrons": 1, "carriers": "on or beside the defect", "lowest_of_the_charges_tried_at_fermi_levels": "above 3.56 eV and below 3.64 eV", "formation_energy_in_r2scan_ev": 13.63, "correction_included_in_hse06_ev": 0.32, "bonds_of_the_added_Rh": "O at 2.07, O at 2.07, O at 2.09, O at 2.13, O at 2.33, O at 2.47 Å", "atoms_with_most_spin": [{"atom": "Rh108", "spin": 0.81}, {"atom": "O65", "spin": 0.1, "from_the_added_atom_angstrom": 2.3, "bonds": "Zr at 2.00, Zr at 2.04, Zr at 2.22, Rh at 2.33 Å"}], "other_minima": [{"uncorrected_energy_over_this_in_hse06_ev": 0.33, "unpaired_electrons": 1}, {"uncorrected_energy_over_this_in_hse06_ev": 0.68, "unpaired_electrons": 3}], "unpaired_electrons_tried_in_either_method": [1, 3], "starts": {"HSE06": 3, "r²SCAN": 24}, "largest_force_ev_per_angstrom": 0.037, "relaxed_positions_of_atoms_that_moved_over_0.15_angstrom": {"O3": [9.96, 6.18, 8.57], "O5": [1.38, 9.28, 1.37], "O6": [8.9, 8.27, 9.64], "O7": [5.91, 11.01, 7.39], "O9": [10.38, 6.52, 0.31], "O10": [10.11, 3.41, 1.93], "O12": [8.23, 4.12, 5.63], "O13": [11.18, 8.72, 3.95], "O14": [6.94, 5.21, 3.8], "O16": [4.94, 7.48, 0.89], "O19": [8.48, 4.25, 10.84], "O22": [10.2, 2.75, 4.52], "O23": [7.64, 6.6, 6.57], "O25": [4.26, 1.21, 6.44], "O26": [2.58, 5.6, 0.47], "O32": [5.82, 7.93, 3.5], "O33": [5.18, 0.88, 9.66], "O34": [-0.32, 5.52, 4.61], "O35": [1.12, 6.88, 2.19], "O36": [9.53, 5.77, 2.5], "O39": [9.53, 9.44, 1.41], "O44": [7.98, 4.53, 8.07], "O46": [7.97, 9.38, 6.15], "O50": [9.26, 12.27, 1.99], "O53": [7.84, 7.35, 1.05], "O56": [7.79, 1.69, 0.2], "O57": [8.73, 8.09, 4.02], "O61": [2.48, 10.8, 7.41], "O62": [4.53, 3.42, 3.8], "O63": [8.58, 10.89, 9.98], "O65": [3.69, 6.12, 2.78], "O68": [7.59, 2.7, 3.25], "Zr77": [8.81, 6.24, 10.31], "Zr78": [10.14, 7.7, 2.42], "Zr83": [6.28, 3.48, 4.73], "Zr87": [3.72, 4.17, 2.19], "Zr92": [3.92, 7.12, 4.49], "Zr93": [7.08, 7.89, 5.13], "Zr99": [0.52, 5.23, 1.1], "Zr101": [4.14, 10.2, 6.47], "Zr102": [8.99, 4.28, 3.64], "Zr103": [6.71, 3.3, 10.76], "Rh108": [5.96, 6.29, 2.25]}}, {"charge": "−3", "unpaired_electrons": 0, "carriers": "on or beside the defect", "lowest_of_the_charges_tried_at_fermi_levels": "above 3.64 eV", "formation_energy_in_r2scan_ev": 16.42, "correction_included_in_hse06_ev": 0.67, "bonds_of_the_added_Rh": "O at 2.04, O at 2.04, O at 2.04, O at 2.08 Å", "other_minima": [{"uncorrected_energy_over_this_in_hse06_ev": 0.6, "unpaired_electrons": 2}], "unpaired_electrons_tried_in_either_method": [0, 2, 4], "starts": {"HSE06": 2, "r²SCAN": 18}, "largest_force_ev_per_angstrom": 0.021, "relaxed_positions_of_atoms_that_moved_over_0.15_angstrom": {"O4": [5.58, 4.47, 1.15], "O14": [4.97, 4.79, 4.14], "O16": [4.94, 8.51, 1.19], "O22": [10.14, 2.74, 4.49], "O23": [7.64, 6.57, 6.47], "O27": [3.17, 10.9, 4.82], "O34": [-0.31, 5.53, 4.53], "O36": [8.68, 5.98, 3.0], "O40": [6.83, 6.7, 9.13], "O53": [7.23, 7.26, 0.6], "O57": [8.6, 8.37, 4.07], "O60": [7.04, -1.02, 1.73], "O62": [4.25, 2.47, 3.44], "O65": [3.78, 6.18, 2.4], "Zr78": [9.9, 7.5, 2.6], "Zr84": [5.18, 9.76, 2.92], "Zr92": [4.03, 6.76, 4.39], "Rh108": [5.45, 6.54, 1.29]}}]}